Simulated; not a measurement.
{"formula": "ZrTi2O6", "space_group": "Cm", "property": "surface energy and band edges", "of": {"face": "(2 0 -1)", "terminations": ["O, with Ti at 0.37 Å beneath it as cut", "O, with Ti at 0.33 Å beneath it as cut"]}, "method": {"name": "r²SCAN on a slab", "program": "dft"}, "notes": ["The cut breaks 9.1 Ti–O (1.83 to 1.88 Å) bonds per nm², for the two new faces together.", "The slab's two sides differ, so its energy and stress are their means, and any pair of numbers is in the order of the terminations.", "The slab is bare and stoichiometric. A learned potential (PET-OMat) chose its cut.", "The remaining notes are on the crystal's structure and ground state.", "In a wide-gap oxide of Ti, V, Nb, Ta, Mo or W, the gap in r²SCAN is typically 0 to 15% below the measured edge of absorption, by our tests."], "caution": "Some of these results are doubtful; see the notes after them.", "values": {"mean_surface_energy_J_per_m2": null, "ionisation_energy_eV": null, "electron_affinity_eV": null}, "structure": {"cell": {"a": 9.819, "b": 3.653, "c": 6.625, "beta": 118.86}, "sites": [["Zr", "2a", 0, 0, 0], ["Ti", "2a", 0.1547, 0, 0.6007], ["Ti", "2a", 0.7991, 0, 0.3573], ["O", "2a", 0.2382, 0, 0.3471], ["O", "2a", 0.3344, 0, 0.8723], ["O", "2a", 0.6215, 0, 0.0568], ["O", "2a", 0.6812, 0, 0.5496], ["O", "2a", 0.9464, 0, 0.2632], ["O", "2a", 0.9913, 0, 0.6725]], "relaxed_in": "r²SCAN", "starting_structure": "a calculated one from the Alexandria database", "slab": {"atoms": 45, "thickness_A": 23.5, "surface_cell": {"a": 3.65, "b": 6.32, "gamma": 73.2}}}, "ground_state": {"method": "r²SCAN", "program": "dft", "energy_above_hull_meV_per_atom": 45, "magnetic_order": "none"}, "notes_on_the_results": {"notes": ["As cut, the slab has an electric field inside, from a polar cut or from charge that passes between its sides, and it wasn't relaxed. Another termination of this face needn't have one. Such a field tilts a slab's levels, and makes its energy depend on its thickness. So its figures are unreliable, and none is given as a value.", "The remaining notes are on the crystal's structure and ground state.", "Another structure of this formula, one from the Materials Project in space group P1, lies 12 meV per atom below the crystal."], "on_the_method": {"known_error": "None applies, since it gives no value."}}, "run_times": {"this_property": ["The learned potential PET-OMat, first guess at the structure, which DFT may not use (9 atoms): 8 s on 4 vCPUs (AMD EPYC).", "The learned potential PET-OMat, screening and relaxations of candidate slabs, 5 runs (at most 128 atoms): from 91 s (1 face) to 8.9 min (15 faces) on 16 vCPUs (AMD EPYC), summing to 16 min.", "r²SCAN single point, 14 runs: from 23 s (36 atoms, 36 k-points, cell with vacuum) to 6.1 min (108 atoms, 54 k-points, cell with vacuum) on 16 vCPUs (AMD EPYC), summing to 20 min.", "r²SCAN single point, 6 runs: from 11 s (9 atoms, 180 k-points) to 31 s (54 atoms, 4 k-points, cell with vacuum) on 4 vCPUs (AMD EPYC), summing to 1.9 min.", "r²SCAN relaxation in a fixed cell, 2 runs (6 k-points, cell with vacuum): 29 s (54 atoms, 6 steps) and 51 s (81 atoms, 8 steps) on 16 vCPUs (AMD EPYC).", "r²SCAN single point with band energies (81 atoms, 12 k-points, bands at 20 k-points, cell with vacuum): 61 s on 16 vCPUs (AMD EPYC).", "r²SCAN single point with band energies, 2 runs (9 atoms, bands at 1 k-point): 7 s (60 k-points) and 8 s (72 k-points) on 4 vCPUs (AMD EPYC).", "HSE06 single point with band energies (9 atoms, 60 k-points, bands at 3 k-points): 15 s on 16 vCPUs (AMD EPYC).", "HSE06 single point (54 atoms, 4 k-points, cell with vacuum): 51 s on 16 vCPUs (AMD EPYC).", "Together these used 11 vCPU-hours.", "These runs were for 5 cuts of its faces together."]}}